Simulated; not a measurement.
{"formula": "Cs2PaS3", "space_group": "Cmcm", "property": "effective masses", "method": {"name": "r²SCAN+rVV10 without spin–orbit coupling or phonons, as the bare bands' conductivity masses, averaged over each edge's carriers at 300 K", "program": "The DFT code and BoltzTraP2 26.3.1"}, "notes": ["A carrier's mass is the harmonic mean over directions.", "The distance to the next band is the least at one k-point, among the states within 0.1 eV of the edge.", "A density-of-states mass is that of one band with both spins which would hold as many carriers.", "The moments are held in their order, which a real crystal may have lost at 300 K. Another order, even of nearly the same energy, can halve or double a heavy mass.", "Values are capped at 50 mₑ. A heavier mass is only rough, and the interpolation's noise can make it far too light.", "In reality an actinide's 5f bands are much changed by spin–orbit coupling and by correlation, which are left out, so the figures for any edge that is made of them are only a rough guide.", "Coordinates of k are in the reciprocal axes of the conventional cell.", "The remaining notes are on the crystal's structure and ground state.", "Few compounds of Pa have been made, so a missing competing phase is likelier than usual.", "A partly filled 5f shell has several states in r²SCAN, and a calculation can end in one that is up to 0.1 eV per atom above the lowest, with another gap and another ranking of the magnetic orders.", "r²SCAN puts the filled 5f levels of protactinium too high and the empty ones too low, so the real gap may be much wider than r²SCAN's.", "With spin–orbit coupling a gap in r²SCAN+rVV10 is usually too narrow, so it needn't be nearer the real one than the gap without.", "r²SCAN+rVV10 can choose the wrong magnetic order, or give one to a crystal that really has none."], "caution": "Some of these results are doubtful; see the notes after them.", "values": {"electron_mass_mₑ": 28, "electron_masses_by_direction_mₑ": {"along c": 11, "along a": "over 50", "along b": "over 50"}, "electron_density_of_states_mass_mₑ": 9.9, "effective_density_of_conduction_states_at_300_K_per_cm3": 7.8e+20, "conduction_bottom_at": "zone-boundary point k = (1, 0, 0)", "distance_to_the_next_conduction_band_of_its_spin_eV": 0.0, "distance_to_the_conduction_bottom_of_the_other_spin_eV": 0.38, "hole_mass_mₑ": 22, "hole_masses_by_direction_mₑ": {"along c": 8.5, "along b": "over 50", "along a": "over 50"}, "hole_density_of_states_mass_mₑ": 11, "effective_density_of_valence_states_at_300_K_per_cm3": 9.2e+20, "valence_top_at": "zone-boundary point k = (0.5, 0.5, 0)", "distance_to_the_next_valence_band_of_its_spin_eV": 0.0, "distance_to_the_valence_top_of_the_other_spin_eV": 2.1}, "structure": {"cell": {"a": 12.945, "b": 9.285, "c": 7.388}, "sites": [["Cs", "8g", 0.1572, 0.16, 0.25], ["Pa", "4c", 0, 0.5866, 0.25], ["S", "4c", 0, 0.8581, 0.25], ["S", "8e", 0.3617, 0, 0]], "relaxed_in": "r²SCAN+rVV10", "starting_structure": "a calculated one from the Alexandria database"}, "ground_state": {"method": "r²SCAN+rVV10", "program": "dft", "energy_above_hull_meV_per_atom": 62, "magnetic_order": "ferromagnetic", "kind_of_order_is_decided_in_this_method": false}, "notes_on_the_results": {"notes": ["Electrons, whose edge lies at the zone-boundary point k = (1, 0, 0): 10.7 mₑ along c, 100 along a and 180 along b, with a harmonic mean of 27.5. Their density-of-states mass, that of one band with both spins which would hold as many carriers as all their valleys do, is 9.90 mₑ. At the edge's own wavevector, the next band of its spin lies 0.10 eV higher. Among the states within 0.1 eV of the edge, that vertical distance falls to zero. The other spin's edge lies about 0.38 eV higher.", "Holes, whose edge lies at the zone-boundary point k = (0.5, 0.5, 0): 8.47 mₑ along c, 56 along b and 390 along a, with a harmonic mean of 21.7. Their density-of-states mass, that of one band with both spins which would hold as many carriers as all their valleys do, is 11.1 mₑ. At the edge's own wavevector, the next band of its spin lies 0.21 eV lower. Among the states within 0.1 eV of the edge, that vertical distance falls to zero. The other spin's edge lies about 2.10 eV lower.", "The gap of these bands, 0.50 eV, is well under HSE06's, 1.87, so their edges may be other states than the real ones, or have other shapes.", "The remaining notes are on the crystal's structure and ground state.", "The crystal lies 62 meV per atom above another structure of this formula, one built by analogy with a form of K₂PaS₃, in space group C2/m.", "The ground state's moments on protactinium are the spins alone, without the orbital moments that spin–orbit coupling brings. The real moments on protactinium, and their order, may be quite different, or they may vanish.", "The magnetic order is undecided, since the lowest states are too close to rank with confidence."], "on_the_method": {"known_error": "We have no test on magnets or on bands as narrow as its electrons' and holes', whose masses depend strongly on the functional, and whose real carriers often hop as small polarons."}}, "run_times": {"this_property": ["r²SCAN+rVV10 single point with band energies, 5 runs (12 atoms, 96 k-points, spin-polarised): from 26 s (bands at 32 k-points) to 81 s (bands at 320 k-points) on 16 vCPUs (Intel Xeon), summing to 4.0 min.", "BoltzTraP2, band interpolation and Boltzmann transport (12 atoms, 11 bands, 176 irreducible k-points): 6 s on 4 vCPUs (AMD EPYC).", "Together these used 64 vCPU-minutes."]}}